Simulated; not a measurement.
{"formula": "BaGeO3", "space_group": "P2_12_12_1", "property": "point defect", "of": {"defect": "F on O's site", "site": ["O", "4a", 0.2368, 0.1026, 0.5884]}, "method": {"name": "r²SCAN supercell at one k-point, searched from several starting structures in PBEsol, relaxed in VASP, given its energies by single points in our DFT code, corrected for its size, and set against HSE06's band edges", "program": "VASP 6.6.1 for the supercells' structures, with our DFT code for their energies, our DFT code for the band edges and the permittivity, and pydefect 0.10.1 for the correction", "known_error": "Twenty donors' levels were 0.15 eV from measured ones on average, but the seven deeper than 0.1 eV were 0.4 off and the worst 1.4; formation energies were 0.5 eV off for Schottky and Frenkel pairs, nearly all in halides, and a like calculation of neutral oxygen vacancies was 0.8 eV off. All those tests but the oxygen vacancies' had VASP's energies for the supercells, and not our DFT code's. The cells weren't relaxed again in our DFT code, which would usually change the energies only slightly. A capture's relaxation and emission peak are more sensitive to that."}, "notes": ["The remaining notes are on the crystal's structure and ground state.", "A real form can lie above another if it is made at high pressure or temperature. DFT can also misrank two forms, as r²SCAN puts rutile above anatase, and hcp Co above bcc.", "The gap in r²SCAN is typically 20 to 30% too narrow, by our tests."], "caution": "Some of these results are doubtful; see the notes after them.", "structure": {"cell": {"a": 4.625, "b": 5.735, "c": 12.875}, "sites": [["Ba", "4a", 0.2237, 0.1828, 0.3606], ["Ge", "4a", 0.1742, 0.8074, 0.5762], ["O", "4a", 0.2099, 0.2865, 0.9492], ["O", "4a", 0.2368, 0.1026, 0.5884], ["O", "4a", 0.2443, 0.6156, 0.6757]], "relaxed_in": "r²SCAN", "starting_structure": "a calculated one from the Materials Project"}, "values": {"host_band_gap_eV": 5.49, "stable_charges": [1, -1], "transition_levels": [{"charges": "+1/-1", "above_valence_band_eV": 3.76, "below_conduction_band_eV": 1.73}], "formation_energy_with_fermi_level_at_valence_band_top_eV": {"+1": -2.37, "0": 1.85, "-1": 5.15}, "formation_energy_with_fermi_level_in_mid_gap_eV": 0.38, "growth_for_these_energies": {"favours_the_defect": "most", "chemical_potentials_from_elements_at_0_K_eV": {"F": -4.29, "O": -2.82}, "in_equilibrium_with": ["elemental Ge", "solid BaGe₄O₉ from the Materials Project", "solid BaF₂ from the Materials Project"]}, "capture_of_a_carrier": {"charge_before": -1, "captures": "hole", "zero_phonon_line_eV": 3.3, "relaxation_energy_eV": 1.52, "mean_phonon_energy_meV": 45, "huang_rhys_factor": 33.5, "classical_barrier_to_nonradiative_capture_eV": 0.53, "emission_peak_if_radiative_eV": 1.79, "emission_width_at_300_K_eV": 0.74}}, "ground_state": {"method": "r²SCAN", "program": "our DFT code", "energy_above_hull_meV_per_atom": 15, "magnetic_order": "none"}, "notes_on_the_results": {"notes": ["Charges from +1 to −1 were calculated, in a supercell of 80 atoms whose images lie 10.9 Å apart. There, at one mean-value k-point, away from Γ, VASP relaxed eleven defect structures with PBEsol, and then, with r²SCAN, the best at each charge that the defect held. A relaxation stops, often at its first step in the second functional, once it is predicted to gain under 4 meV more in the first or 8 meV in the second, and that gain is counted. One that runs out of steps may have up to 50 meV left. The size correction (after Kumagai and Oba) uses a static permittivity of 10.2 to 11.7 by axis. Of three sites it is on the one that is lowest at a charge of +1, by 0.04 and 0.66 eV in PBEsol. Its other charges were started only there, and on another site its levels may differ.", "Aligned by the mean electrostatic potential, HSE06's valence-band top lies 0.80 eV below r²SCAN's, and its conduction-band bottom 0.34 eV above r²SCAN's, whose gap is 4.35 eV with the supercell's settings. Unless it is said below, a deep level stays put while those edges move, so its depth changes by that edge's shift.", "The formation energies and levels are from single points in our DFT code with r²SCAN, at the same k-point, on the structures that VASP relaxed: the perfect cell's and the defect's at charges of +1, 0 and −1. The elements' energies are our DFT code's too, as the chemical potentials are. The structures, the spins, the orbitals that decide which states count and the relaxation that follows a capture are VASP's. So are r²SCAN's own gap and band edges above, and the energy by which the perfect crystal traps a carrier, which therefore compares only roughly with the energies here.", "The level (+1/−1) takes more than one electron at once (negative U), and there the charge 0 lies 0.45 eV higher.", "At a charge of +1, it has 1 Ge at 1.83 Å, where O had 1 Ge at 1.72 Å. At a charge of −1, it has 3 Ba at 2.48 to 2.65 Å, 2 O at 2.72 to 2.81 Å and 2 Ge at 2.80 to 2.93 Å, where O had 1 Ge at 1.72 Å and 2 Ba at 2.65 to 2.75 Å, and lies 1.3 Å off the site.", "At a charge of −1 the defect can capture a hole from the valence-band top, which frees 3.30 eV. The atoms then move, by 6.2 amu^½ Å in mass-weighted distance, and give 1.52 eV to phonons, so the emission peaks at 1.79 eV. Of that relaxation, 0.40 eV is the correction for the cell's size, mostly for the ions' polarisation beyond it. The motion and its forces are only those within the cell. By the forces that set off that motion, the phonons' mean energy is 45 meV, and so the Huang–Rhys factor is 33. That makes the band 0.62 eV wide at half its height in the cold, and 0.74 eV at 300 K. The two states' parabolas cross 0.53 eV up, which is the classical barrier to capture without light. Any error in HSE06's gap passes into these energies. This capture is at the level (0/−1), 3.30 eV above the valence-band top and 2.18 eV below the conduction-band bottom. That isn't among the levels above, since the state at a charge of 0 misses being stable by 0.45 eV where it comes nearest. In that state, with one unpaired electron and 69% of the atoms' spin on one Ge and one O, it has 1 Ge at 2.24 Å and 3 Ba at 2.61 to 2.71 Å, where O had 1 Ge at 1.72 Å and 2 Ba at 2.65 to 2.75 Å, and lies 0.6 Å off the site. Stiff modes rule the phonons' mean energy, so the Huang–Rhys factor is a lower bound. The hole is taken from its band's edge, though by this method it first traps itself in this crystal, by 0.87 eV, which would lower the zero-phonon line by as much. In our tests in GaN, this method's emission peaks were 0.15 to 0.9 eV too low.", "F₂ and O₂ are taken as no richer than at 1000 K and 1 bar, and all else is at 0 K. With the Fermi level less than 2.37 eV above the valence-band top, or less than 0.34 eV below the conduction-band bottom, its energy is below zero, so it would form until it had pushed the Fermi level back.", "Only the nearest neighbours are listed, so longer bonds may be left out. HSE06 often makes so wide a gap too narrow, by a few tenths of an eV or, in the widest, by over 2 eV, so levels may lie further from one edge or both than is given, and one just inside the true gap may be missed. The edges' error also passes into the formation energies of charged states, and of those with a shallow or localised carrier.", "The remaining notes are on the crystal's structure and ground state.", "The crystal lies 15 meV per atom above another structure of this formula, one from OQMD in space group C2/c."]}, "run_times": {"this_property": ["Our DFT code, r²SCAN single point, 5 runs: from 19 s (20 atoms, 24 k-points) to 71 s (80 atoms, 1 k-point, spin-polarised) on 4 vCPUs (Intel Xeon), summing to 3.5 min.", "Our DFT code, HSE06 single point with band energies (20 atoms, 18 k-points, bands at 2 k-points): 2.7 min on 16 vCPUs (Intel Xeon).", "Our DFT code, r²SCAN single point with band energies (20 atoms, 64 k-points, bands at 4 k-points): 25 s on 4 vCPUs (Intel Xeon 6975P-C).", "Our DFT code, r²SCAN DFPT Γ-point phonons, permittivity and Born charges with their ground state (20 atoms, 24 k-points, further k-points of its own for the field's response): 7.3 min on 4 vCPUs (Intel Xeon Platinum 8259CL).", "pydefect, finite-size charge corrections, 11 runs: 2 to 3 s each on 4 vCPUs (AMD EPYC), summing to 30 s.", "Its runs, timed or not, include those on the perfect crystal, and any on an element, but not those behind its hull of competing phases."]}}